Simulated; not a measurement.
{"formula": "CaAg2SiSe4", "space_group": "I222", "property": "point defect", "of": {"defect": "Al on Si's site"}, "method": {"name": "r²SCAN+rVV10 supercell at one k-point, searched from several starting structures in PBEsol, corrected for its size, and set against HSE06's band edges", "program": "VASP 6.6.1, with our DFT code for the band edges and the permittivity, and pydefect 0.10.1 for the correction", "known_error": "Twenty-four acceptors' levels were 0.26 eV from measured ones on average, and mostly too deep; formation energies were 0.5 eV off for Schottky and Frenkel pairs, nearly all in halides, and a like calculation of neutral oxygen vacancies was 0.8 eV off."}, "notes": ["Charges from +1 to −1 were calculated, in a supercell of 48 atoms whose images lie 10.4 Å apart. There, at one mean-value k-point, away from Γ, VASP relaxed eight defect structures with PBEsol, and then, with r²SCAN+rVV10, the best at each charge that the defect held. A relaxation stops, often at its first step in the second functional, once it is predicted to gain under 4 meV more in the first or 8 meV in the second, and that gain is counted. One that runs out of steps may have up to 50 meV left. The size correction (after Kumagai and Oba) uses a static permittivity of 11.0 to 18.7 by axis.", "Only the nearest neighbours are listed, so longer bonds may be left out.", "The remaining notes are on the crystal's structure and ground state.", "r²SCAN+rVV10 puts Cu's and Ag's filled d levels too high, so such a compound's gap is typically 0.6 to 1.1 eV too narrow, and can close."], "caution": "Some of these results are doubtful; see the notes after them.", "values": {"host_band_gap_eV": 0.8, "stable_charges": [0, -1], "transition_levels": [{"charges": "0/-1", "above_valence_band_eV": 0.02, "below_conduction_band_eV": 0.78, "kind": "shallow acceptor"}], "formation_energy_with_fermi_level_at_valence_band_top_eV": {"0": -0.35, "-1": -0.33}, "formation_energy_with_fermi_level_in_mid_gap_eV": -0.74, "growth_for_these_energies": {"favours_the_defect": "most", "chemical_potentials_from_elements_at_0_K_eV": {"Al": -2.58, "Si": -1.49}, "in_equilibrium_with": ["the phases into which the crystal would decompose, in its place", "solid SiSe₂ (structure by analogy)", "solid Ag₈SiSe₆ from Alexandria", "solid AgSe₂ (structure by analogy)", "solid AgAlSe₂ from the Materials Project"]}}, "structure": {"cell": {"a": 7.099, "b": 7.331, "c": 7.322}, "sites": [["Ag", "4g", 0, 0.2983, 0], ["Ca", "2b", 0.5, 0, 0], ["Si", "2c", 0, 0, 0.5], ["Se", "8k", 0.1851, 0.1773, 0.318]], "relaxed_in": "r²SCAN+rVV10", "starting_structure": "a calculated one, made by putting other elements into a structure from the Materials Project or the Crystallography Open Database and relaxing it with the learned potential PET-OMat"}, "ground_state": {"method": "r²SCAN+rVV10", "program": "our DFT code", "energy_above_hull_meV_per_atom": 42, "magnetic_order": "none"}, "notes_on_the_results": {"notes": ["Its formation energy is below zero at every Fermi level, so either the crystal takes up this defect in bulk, or a competing phase that would limit it isn't listed.", "Aligned by the mean electrostatic potential, HSE06's valence-band top lies 0.30 eV below r²SCAN+rVV10's, and its conduction-band bottom 0.18 eV above r²SCAN+rVV10's, whose gap is 0.32 eV with the supercell's settings. Unless it is said below, a deep level stays put while those edges move, so its depth changes by that edge's shift.", "The level (0/−1) is shallow: no deeper state of its hole was found by a search that began in PBEsol, and a hydrogen-like model with a calculated band mass of 0.32 free-electron masses binds it by roughly 0.02 eV.", "At a charge of −1, it has 4 Se at 2.37 Å, where Si had 4 Se at 2.28 Å.", "These energies put the crystal 42 meV per atom above its competing phases of other formulas, so it is taken as level with them, which narrows the chemical potentials' range or fixes them."]}, "run_times": {"this_property": ["Our DFT code, r²SCAN single point, 2 runs (8 atoms): 9 s (4×4×4 k-mesh) and 13 s (192 k-points) on 4 vCPUs (AMD EPYC).", "Our DFT code, r²SCAN single point with band energies, 2 runs (8 atoms, 108 k-points): 13 s (bands at 8 k-points) and 32 s (bands at 102 k-points) on 4 vCPUs (AMD EPYC).", "Our DFT code, HSE06 single point, 2 runs (8 atoms, 96 k-points): 8.1 to 8.9 min each on 16 vCPUs.", "Our DFT code, r²SCAN single point with band energies (8 atoms, 108 k-points, bands at 4 k-points): 13 s on 4 vCPUs (AMD EPYC).", "Our DFT code, r²SCAN DFPT Γ-point phonons, permittivity and Born charges with their ground state (8 atoms, 108 k-points, 500-point k-mesh for the density and further k-points of its own for the field's response): 3.3 min on 4 vCPUs (AMD EPYC 9R45).", "pydefect, finite-size charge corrections, 7 runs: 2 s each on 4 vCPUs, summing to 14 s.", "Its runs, timed or not, include those on the perfect crystal, and any on an element, but not those behind its hull of competing phases."]}}